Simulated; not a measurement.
{"formula": "MoCr5Rh6", "space_group": "P2/m", "property": "electric field gradients and quadrupole couplings", "method": {"name": "r²SCAN", "program": "dft", "known_error": "In our tests on 74 crystals, none a known magnet or with a U, 83 quadrupole couplings lay typically 10% from the measured ones, but small ones can be far off, and in four salts with nearly degenerate d orbitals Fe's Mössbauer splittings were mostly 1.6 to 3 times too large."}, "notes": ["The gradients are for atoms at rest. Vzz is the tensor's principal value of largest size. A coupling is the size of eQVzz/h, for the isotope's tabulated quadrupole moment Q (Stone, IAEA, INDC(NDS)-0833, 2021). A site's number counts its element's sites in the structure's order.", "The gradients are those of the magnetic state, whose order, uneven filling of the orbitals or slight distortion can give a site a gradient or an asymmetry that the structure's symmetry forbids. Where it makes a site's atoms differ, the largest is given. An NQR line leaves out the hyperfine field of that order, which would split it.", "The remaining notes are on the crystal's structure and ground state.", "r²SCAN puts the magnetic metals Cr, Fe and Co too low in energy beside many of their compounds, so one that has been made can seem unstable, most of all where that element is among its competing phases.", "r²SCAN can give a metal moments that are too large, or that the real one lacks, and can choose the wrong order.", "r²SCAN's large moments on Cr made several metals' volumes over 5% too large in our tests."], "caution": "Some of these results are doubtful; see the notes after them.", "structure": {"cell": {"a": 4.594, "b": 5.465, "c": 6.593, "beta": 92.53}, "sites": [["Mo", "1a", 0, 0, 0], ["Cr", "1b", 0, 0.5, 0], ["Cr", "2m", 0.3431, 0, 0.6621], ["Cr", "2n", 0.3387, 0.5, 0.6687], ["Rh", "2j", 0.5, 0.2495, 0], ["Rh", "4o", 0.1589, 0.2503, 0.3313]], "relaxed_in": "r²SCAN", "starting_structure": "a calculated one from the Alexandria database"}, "values": {"sites": {"Mo": {"Vzz_1e21_V_per_m2": -1.4, "asymmetry": 0.38, "isotope": "95Mo", "quadrupole_coupling_size_MHz": 0.744, "highest_NQR_line_MHz": 0.217}, "Cr1": {"Vzz_1e21_V_per_m2": -0.47, "asymmetry": 0.18, "Vzz_axis": "along c", "isotope": "53Cr", "quadrupole_coupling_size_MHz": 1.72, "highest_NQR_line_MHz": 0.864}, "Cr2": {"Vzz_1e21_V_per_m2": -1.09, "asymmetry": 0.58, "Vzz_axis": "at 89° to its shortest bond (to Cr)", "isotope": "53Cr", "quadrupole_coupling_size_MHz": 3.97, "highest_NQR_line_MHz": 2.09}, "Cr3": {"Vzz_1e21_V_per_m2": -0.37, "asymmetry": 0.7, "Vzz_axis": "at 59° to its shortest bond (to Rh)", "isotope": "53Cr", "quadrupole_coupling_size_MHz": 1.35, "highest_NQR_line_MHz": 0.725}, "Rh1": {"Vzz_1e21_V_per_m2": 2.58, "asymmetry": 0.25}, "Rh2": {"Vzz_1e21_V_per_m2": 2.44, "asymmetry": 0.1}}}, "ground_state": {"method": "r²SCAN", "program": "dft", "energy_above_hull_meV_per_atom": 27, "magnetic_order": "antiferromagnetic"}, "notes_on_the_results": {"notes": ["At Cr1, a coarser mesh of k-points changes the gradient by 7%.", "By Löwdin's projections, Cr1's d orbitals hold 4.95 electrons, and dxy + dx²−y² − (dxz + dyz)/2 − dz² is −0.03, with z along the axis of Vzz; Cr2's d orbitals hold 4.94 electrons, and dxy + dx²−y² − (dxz + dyz)/2 − dz² is +0.02, with z along the axis of Vzz; Cr3's d orbitals hold 4.94 electrons, and dxy + dx²−y² − (dxz + dyz)/2 − dz² is +0.06, with z along the axis of Vzz. These counts move charge from anions to cations, so they compare only between sites with like neighbours, and to about 0.03 electron. A positive imbalance makes Vzz more positive, but uneven p orbitals, which aren't counted, often outweigh it.", "At Mo, Rh1 and Rh2, a coarser mesh of k-points may change the gradient by up to a quarter, or by 0.04 × 10²¹ V/m² where it is small."]}, "run_times": {"this_property": ["r²SCAN single point with electric field gradients, 2 runs (24 atoms, spin-polarised): 60 s (280 k-points) and 2.3 min (560 k-points) on 16 vCPUs (AMD EPYC).", "r²SCAN single point (24 atoms, 280 k-points, spin-polarised): 2.3 min on 16 vCPUs (Intel Xeon).", "Together these used 90 vCPU-minutes."]}}